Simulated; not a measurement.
{"formula": "Ba2Sb2S5", "space_group": "Ima2", "property": "band gap", "method": {"name": "HSE06, without phonons or spin–orbit coupling, but for the values that name the coupling", "program": "dft", "known_error": "In our tests on 150 semiconductors to which it gave 1 to 4 eV, HSE06 missed the measured gap by 0.3 eV on average, and was up to about 1 eV too narrow in ionic ones."}, "notes": ["The change that spin–orbit coupling makes to the gap is from HSE06 made self-consistent with it.", "In our tests on 16 gaps under 4 eV, HSE06 with the coupling was 0.2 eV narrower than measured on average, and it can be 1 eV narrower in an ionic crystal.", "Coordinates of k are in the reciprocal axes of the conventional cell."], "values": {"band_gap_eV": 1.45, "gap_type": "indirect", "valence_top_at": "Γ", "conduction_bottom_at": "zone-boundary point k = (1, 0, 0)", "least_direct_gap_eV": 1.51, "least_direct_gap_at": "Γ", "band_gap_with_spin_orbit_eV": 1.28, "gap_type_with_spin_orbit": "direct, or nearly so", "least_direct_gap_with_spin_orbit_eV": 1.28}, "structure": {"cell": {"a": 18.1, "b": 7.8, "c": 7.593}, "sites": [["Ba", "8c", 0.1098, 0.0139, 0], ["Sb", "4a", 0, 0, 0.4924], ["Sb", "4b", 0.25, 0.5124, 0.0779], ["S", "4b", 0.25, 0.7024, 0.4647], ["S", "8c", 0.0198, 0.7242, 0.2134], ["S", "8c", 0.1468, 0.1036, 0.4045]], "relaxed_in": "r²SCAN+rVV10", "starting_structure": "a calculated one from the Alexandria database"}, "ground_state": {"method": "r²SCAN+rVV10", "program": "dft", "energy_above_hull_meV_per_atom": 104, "band_gap_eV": 1.14, "band_gap_with_spin_orbit_eV": 0.98, "magnetic_order": "none"}, "run_times": {"this_property": ["HSE06 single point with band energies (18 atoms, 32 k-points, bands at 5 k-points): 36 s on 32 vCPUs (AMD EPYC).", "HSE06 single point with band energies (18 atoms, 9 k-points, bands at 3 k-points): 20 s on 16 vCPUs (AMD EPYC).", "HSE06+SOC single point with band energies (18 atoms, 9 k-points, bands at 3 k-points): 83 s on 32 vCPUs (AMD EPYC).", "Together these used 69 vCPU-minutes."]}}